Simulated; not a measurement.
{"material": "amorphous Si₀.₆Zr₀.₄O₂ on Si", "family": "amorphous insulators on silicon, germanium and other cubic channels", "design": {"channel": "Si", "host": "Si", "guest": "Zr", "share": 0.4, "nitrogen": 0}, "what": "one cell of amorphous Si₀.₆Zr₀.₄O₂", "formula": "Zr14O70Si21", "method": "Quenched from the melt with the learned potential PET-MAD, which also gave the vibrations, and relaxed with its cell in r²SCAN (our DFT code). The gap with vibrations is from one snapshot, so its difference from the gap at rest is noisy. A gap is at Γ. It passes over one filled level for every 20 anions, and up to as many empty ones that are spread over fewer than ten atoms. The optical permittivity is from r²SCAN in VASP.", "check_against_measurements": {"summary": "This method failed its check, against internal photoemission from one group on 12 channels and photoemission from seven groups on silicon. Between channels, a change in the insulator's conduction edge over the channel's valence edge was 0.68 eV off (root mean square), where 0.5 was allowed and predicting no change gives 0.70. A change of insulator was 0.69 eV off for electrons, against 0.64, and 0.87 for holes, against 0.92. Without silica, both were about twice as far off as predicting no change. Against internal photoemission, the conduction edges of insulators other than silica lay 0.5 eV too low on silicon, on average, and 0.5 eV too high on germanium. Barriers for holes were 0.7 eV too high on average, and Al₂O₃'s and HfO₂'s on silicon 0.9 to 2.3 eV too high. Nine of the alloy channels weren't compared, SiGe among them. The channel's gap, which the barrier for electrons subtracts, is unchecked, as are the density, the permittivity and the bonds.", "properties": {}}, "caveats": ["By our own rule, a cell is partly crystallised if its cations' strongest Bragg peak is over half a perfect crystal's. Glassy ones have 0.15 to 0.4 of it, and some lie between.", "The hybrid's gaps of these glasses can miss those of real films by about 2 eV either way. Silica's is 9.9 eV against a measured 8.9 (Afanas'ev and Stesmans, 2000)."], "quench_ps": 13.8, "partly_crystallised": false, "density_g_cm3": 3.339, "optical_permittivity_zz": 2.945, "gap_ev": {"r2scan": 5.011, "hse06": 6.027, "dielectric_dependent_pbe0": 7.702, "dielectric_dependent_pbe0_with_vibrations": 7.296}, "cations": {"Si": {"anions_around": 4.0, "median_bond_angstrom": 1.622}, "Zr": {"anions_around": 6.286, "median_bond_angstrom": 2.127}}, "largest_force_left_ev_angstrom": 0.032, "structure_from_learned_potential": {"lattice_angstrom": [[11.36, 0.0, 0.0], [0.0, 11.36, 0.0], [0.0, 0.0, 11.36]], "sites_fractional": [["O", 0.4514, 0.8418, 0.1757], ["Si", 0.3786, 0.9526, 0.1272], ["Si", 0.4303, 0.7027, 0.1508], ["O", 0.8707, 0.2731, 0.4026], ["Si", 0.0896, 0.2311, 0.7473], ["O", 0.234, 0.0636, 0.5593], ["O", 0.6362, 0.6209, 0.8629], ["Si", 0.5756, 0.3003, 0.6184], ["O", 0.9707, 0.738, 0.5867], ["O", 0.7788, 0.4104, 0.9051], ["Si", 0.9972, 0.7195, 0.8819], ["O", 0.0504, 0.1372, 0.8466], ["O", 0.4043, 0.6245, 0.5087], ["Si", 0.5955, 0.6994, 0.3662], ["O", 0.2342, 0.2564, 0.7522], ["O", 0.2567, 0.7983, 0.4497], ["O", 0.7901, 0.5261, 0.7107], ["O", 0.9058, 0.7317, 0.3678], ["O", 0.6022, 0.1592, 0.6504], ["Si", 0.803, 0.8253, 0.3449], ["O", 0.4509, 0.4199, 0.1197], ["O", 0.393, 0.0571, 0.2234], ["Si", 0.2162, 0.3545, 0.3508], ["O", 0.8333, 0.9469, 0.2784], ["O", 0.8373, 0.1733, 0.9339], ["O", 0.4337, 0.9775, 0.9993], ["O", 0.9809, 0.9515, 0.5208], ["Zr", 0.0807, 0.8835, 0.1125], ["O", 0.7629, 0.8382, 0.4857], ["O", 0.7247, 0.9749, 0.0806], ["O", 0.6879, 0.7702, 0.2798], ["Zr", 0.8838, 0.8903, 0.68], ["Zr", 0.9006, 0.1178, 0.5062], ["Zr", 0.8218, 0.6629, 0.5395], ["O", 0.7972, 0.9598, 0.8612], ["O", 0.8356, 0.1563, 0.1927], ["O", 0.5414, 0.796, 0.4586], ["O", 0.8746, 0.3921, 0.2061], ["Zr", 0.3221, 0.3115, 0.0891], ["O", 0.3023, 0.4612, 0.3452], ["Si", 0.4983, 0.1154, 0.3018], ["O", 0.6443, 0.2863, 0.0907], ["O", 0.225, 0.7142, 0.6647], ["O", 0.0627, 0.3631, 0.8001], ["O", 0.6073, 0.0724, 0.9028], ["O", 0.745, 0.0731, 0.4675], ["Zr", 0.9796, 0.2603, 0.2542], ["Si", 0.207, 0.3842, 0.8213], ["O", 0.4025, 0.0905, 0.7925], ["O", 0.9927, 0.8388, 0.8044], ["Zr", 0.6144, 0.9605, 0.5227], ["Si", 0.7623, 0.6387, 0.8029], ["O", 0.625, 0.0643, 0.2601], ["O", 0.9964, 0.2504, 0.0614], ["Zr", 0.8089, 0.3159, 0.0479], ["Zr", 0.7587, 0.4142, 0.3883], ["O", 0.9045, 0.5127, 0.4685], ["Si", 0.4604, 0.0899, 0.9187], ["O", 0.0581, 0.1404, 0.3923], ["O", 0.8146, 0.2807, 0.7103], ["Zr", 0.7415, 0.1156, 0.7637], ["Zr", 0.0756, 0.8111, 0.4446], ["O", 0.4565, 0.7384, 0.7759], ["O", 0.1892, 0.2927, 0.2227], ["O", 0.4372, 0.289, 0.5979], ["Zr", 0.3022, 0.6394, 0.3679], ["Si", 0.1541, 0.1608, 0.4982], ["O", 0.7663, 0.7386, 0.6993], ["O", 0.6122, 0.3755, 0.7367], ["Si", 0.7522, 0.3948, 0.7657], ["O", 0.6808, 0.6002, 0.4325], ["O", 0.4698, 0.6742, 0.0162], ["Si", 0.9741, 0.1387, 0.9694], ["Si", 0.7532, 0.0402, 0.2029], ["O", 0.0726, 0.8692, 0.2818], ["Si", 0.1618, 0.5957, 0.7048], ["Si", 0.6861, 0.9512, 0.9474], ["Si", 0.049, 0.5157, 0.4658], ["O", 0.6393, 0.4307, 0.2656], ["O", 0.2984, 0.6693, 0.1878], ["O", 0.8638, 0.6646, 0.8973], ["O", 0.2423, 0.9324, 0.1018], ["Si", 0.5584, 0.351, 0.1839], ["O", 0.9989, 0.0206, 0.0418], ["O", 0.2402, 0.3818, 0.9586], ["Zr", 0.3867, 0.7666, 0.6069], ["O", 0.6108, 0.8345, 0.9308], ["O", 0.0622, 0.2086, 0.6059], ["O", 0.8912, 0.0724, 0.6804], ["O", 0.0699, 0.6197, 0.8108], ["Si", 0.534, 0.7191, 0.8927], ["O", 0.2472, 0.2574, 0.4498], ["O", 0.4961, 0.6465, 0.274], ["O", 0.4518, 0.9415, 0.6097], ["O", 0.1142, 0.6238, 0.3995], ["O", 0.655, 0.3504, 0.5098], ["O", 0.0462, 0.7458, 0.0119], ["O", 0.2559, 0.5004, 0.7591], ["Zr", 0.3946, 0.1162, 0.6205], ["O", 0.4137, 0.1998, 0.9973], ["O", 0.4836, 0.2533, 0.2616], ["O", 0.4882, 0.0891, 0.4403], ["O", 0.0799, 0.3973, 0.3857], ["O", 0.0994, 0.5172, 0.5982], ["O", 0.6993, 0.9581, 0.6727]]}, "structure_after_r2scan": {"lattice_angstrom": [[11.482, 0.042, -0.035], [0.042, 11.73, -0.162], [-0.035, -0.162, 11.033]], "sites_fractional": [["O", 0.4457, 0.8451, 0.181], ["Si", 0.3783, 0.9538, 0.1286], ["Si", 0.4308, 0.7101, 0.148], ["O", 0.8734, 0.268, 0.4126], ["Si", 0.0897, 0.2339, 0.7495], ["O", 0.2376, 0.0713, 0.5508], ["O", 0.6396, 0.6269, 0.8629], ["Si", 0.575, 0.3001, 0.6225], ["O", 0.9705, 0.7372, 0.5823], ["O", 0.7748, 0.4116, 0.9165], ["Si", 0.9967, 0.72, 0.8795], ["O", 0.0506, 0.1433, 0.848], ["O", 0.4045, 0.6286, 0.4991], ["Si", 0.5974, 0.701, 0.3624], ["O", 0.2327, 0.2581, 0.7521], ["O", 0.2516, 0.7915, 0.4471], ["O", 0.7897, 0.5208, 0.7154], ["O", 0.9022, 0.7339, 0.3597], ["O", 0.6012, 0.1654, 0.6601], ["Si", 0.8017, 0.8277, 0.343], ["O", 0.4532, 0.4132, 0.1231], ["O", 0.396, 0.0585, 0.2256], ["Si", 0.2125, 0.3555, 0.3509], ["O", 0.8311, 0.9485, 0.2844], ["O", 0.8362, 0.172, 0.9362], ["O", 0.4349, 0.9763, 0.9985], ["O", 0.9802, 0.9458, 0.5188], ["Zr", 0.0818, 0.8899, 0.1073], ["O", 0.7646, 0.8393, 0.4892], ["O", 0.7301, 0.9712, 0.0812], ["O", 0.6855, 0.7763, 0.2781], ["Zr", 0.8762, 0.8909, 0.6796], ["Zr", 0.8998, 0.1072, 0.5009], ["Zr", 0.8235, 0.665, 0.5321], ["O", 0.801, 0.9622, 0.8594], ["O", 0.8387, 0.1516, 0.1983], ["O", 0.542, 0.7938, 0.4605], ["O", 0.8686, 0.3832, 0.2172], ["Zr", 0.3253, 0.3085, 0.0924], ["O", 0.2957, 0.4595, 0.338], ["Si", 0.502, 0.1178, 0.3019], ["O", 0.6427, 0.2788, 0.0935], ["O", 0.2344, 0.7056, 0.6679], ["O", 0.063, 0.3638, 0.8015], ["O", 0.6088, 0.0684, 0.9051], ["O", 0.7427, 0.0683, 0.4724], ["Zr", 0.9812, 0.257, 0.2587], ["Si", 0.206, 0.3847, 0.8224], ["O", 0.4029, 0.0913, 0.7932], ["O", 0.9863, 0.8352, 0.8029], ["Zr", 0.6103, 0.9563, 0.5224], ["Si", 0.7651, 0.6371, 0.8024], ["O", 0.6271, 0.07, 0.2566], ["O", 0.9935, 0.2498, 0.0662], ["Zr", 0.8042, 0.3125, 0.0541], ["Zr", 0.7638, 0.4059, 0.3936], ["O", 0.9052, 0.5157, 0.4645], ["Si", 0.4635, 0.0867, 0.9217], ["O", 0.0599, 0.1391, 0.3865], ["O", 0.8082, 0.2804, 0.7189], ["Zr", 0.7419, 0.1186, 0.7649], ["Zr", 0.072, 0.8075, 0.4412], ["O", 0.4642, 0.7423, 0.7665], ["O", 0.1902, 0.285, 0.2227], ["O", 0.4383, 0.2861, 0.5973], ["Zr", 0.2967, 0.6346, 0.3608], ["Si", 0.1534, 0.1649, 0.4965], ["O", 0.7683, 0.7339, 0.6981], ["O", 0.6096, 0.3811, 0.7414], ["Si", 0.7487, 0.3959, 0.7719], ["O", 0.6818, 0.6056, 0.4274], ["O", 0.4709, 0.6858, 0.0096], ["Si", 0.9725, 0.14, 0.9712], ["Si", 0.7561, 0.0409, 0.2053], ["O", 0.0676, 0.8703, 0.2786], ["Si", 0.167, 0.5941, 0.7049], ["Si", 0.689, 0.951, 0.9439], ["Si", 0.048, 0.5185, 0.4592], ["O", 0.6392, 0.4235, 0.2735], ["O", 0.301, 0.6724, 0.1814], ["O", 0.867, 0.6649, 0.8984], ["O", 0.243, 0.9356, 0.1024], ["Si", 0.5583, 0.3455, 0.1891], ["O", 0.0002, 0.0253, 0.0409], ["O", 0.2414, 0.3801, 0.9631], ["Zr", 0.3866, 0.7692, 0.6002], ["O", 0.6156, 0.8376, 0.9254], ["O", 0.0585, 0.2034, 0.6066], ["O", 0.887, 0.0695, 0.6787], ["O", 0.0712, 0.6225, 0.8079], ["Si", 0.5397, 0.7251, 0.8874], ["O", 0.2377, 0.2679, 0.4578], ["O", 0.5008, 0.6505, 0.2647], ["O", 0.449, 0.944, 0.6046], ["O", 0.1093, 0.6222, 0.3903], ["O", 0.6564, 0.3453, 0.5131], ["O", 0.0494, 0.7497, 0.0121], ["O", 0.2536, 0.4971, 0.7622], ["Zr", 0.3969, 0.1185, 0.6176], ["O", 0.4184, 0.1951, 0.0038], ["O", 0.4844, 0.2517, 0.2671], ["O", 0.4937, 0.0901, 0.4431], ["O", 0.0762, 0.3994, 0.379], ["O", 0.1045, 0.5192, 0.5926], ["O", 0.6929, 0.9592, 0.6756]]}, "run_times": ["r²SCAN and HSE06 on the channel's crystal in our DFT code (8 atoms): 26 s on 16 vCPUs (Intel Xeon).", "melt, quench and vibrations of the glass with PET-MAD, 6 runs (105 atoms): 914 to 1,838 s each on 4 vCPUs (AMD EPYC, Intel Xeon).", "r²SCAN relaxation of the glass in our DFT code, 6 runs (105 atoms): 167 to 313 s each on 16 vCPUs (AMD EPYC).", "levels of the glass in our DFT code, once with HSE06 and twice with dielectric-dependent PBE0, 6 runs (105 atoms): 193 to 270 s each on 16 vCPUs (AMD EPYC).", "melt and quench of the insulator on the channel with PET-MAD, 10 runs (224 atoms): 1,053 to 1,274 s each on 16 vCPUs (AMD EPYC).", "r²SCAN relaxation of the stack in our DFT code, 10 runs (224 atoms): 107 to 397 s each on 16 vCPUs (AMD EPYC, Intel Xeon)."]}